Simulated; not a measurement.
{"formula": "HfCoZn11", "space_group": "C2/m", "property": "magnetic ground state among collinear orders", "method": {"name": "r²SCAN", "program": "dft", "known_error": "On metals of V to Ni other than oxides and halides in our tests, it told rightly whether a magnet has a net moment or is an antiferromagnet in 82 of 96, made strong magnets' net moments 14% too large on average, and gave moments to 13 of 22 that have no magnetic order. Its competing phases and elements may have used any of our builds. Put on one zero, their energies agreed within 0.13 meV per atom in nine of ten, but about one magnetic run in fifty ended in another state."}, "notes": ["The moments are spins alone, and a site's is that within a sphere whose radius is about 0.4 of its atom's shortest bond.", "The values with spin–orbit coupling rest on a further run, with no atom moved and the spins started along c. All the others leave it out.", "Moments that are too large can reverse the polarisation's sign, as they do in iron.", "r²SCAN puts the magnetic metals Cr, Fe and Co too low in energy beside many of their compounds, so one that has been made can seem unstable, most of all where that element is among its competing phases.", "In our tests r²SCAN made most magnetic metals' net moments too large, a few by over half. A weak moment can be several times too large, and even a large one may not be real."], "caution": "Some of these results are doubtful; see the notes after them.", "structure": {"cell": {"a": 4.993, "b": 12.261, "c": 6.484, "beta": 112.12}, "sites": [["Hf", "2a", 0, 0, 0], ["Co", "2c", 0, 0, 0.5], ["Zn", "2d", 0, 0.5, 0.5], ["Zn", "4e", 0.25, 0.25, 0], ["Zn", "8j", 0.1132, 0.3956, 0.2145], ["Zn", "8j", 0.1614, 0.1707, 0.3557]], "relaxed_in": "r²SCAN", "starting_structure": "a calculated one from the Alexandria database"}, "values": {"magnetic_order": "ferromagnetic", "kind_of_order_is_decided_in_this_method": false, "net_moment_μB_per_formula_unit": 1.23, "magnetisation_T": 0.078, "site_moments_μB": {"Hf": 0.04, "Co": 1.2}, "spin_polarisation_at_fermi_level_percent": -29, "with_spin_orbit": {"sizes_of_spin_moments_μB": {"Co": 1.2}, "net_spin_moment_μB_per_formula_unit": 1.27}, "without_it_on_the_same_k_points": {"sizes_of_spin_moments_μB": {"Co": 1.21}, "net_spin_moment_μB_per_formula_unit": 1.27}, "list_of_orders": [{"order": "spins opposed in none of the Co–Co pairs at 4.99 Å, all at 6.48 Å and none at 6.62 Å", "energy_meV_per_magnetic_atom": -1.0}, {"order": "parallel spins", "energy_meV_per_magnetic_atom": 0}, {"order": "spins opposed in none of the Co–Co pairs at 4.99 Å, none at 6.48 Å and all at 6.62 Å", "energy_meV_per_magnetic_atom": 14.3}, {"order": "spins opposed in none of the Co–Co pairs at 4.99 Å, all at 6.48 Å and half at 6.62 Å", "energy_meV_per_magnetic_atom": 14.4}, {"order": "spins opposed in all of the Co–Co pairs at 4.99 Å, none at 6.48 Å and half at 6.62 Å", "energy_meV_per_magnetic_atom": 32}]}, "ground_state": {"method": "r²SCAN", "program": "dft", "energy_above_hull_meV_per_atom": 21}, "notes_on_the_results": {"notes": ["By their coarse meshes of k-points, the list's energies can be several meV off.", "The polarisation is averaged over about 0.1 eV, and is negative since it favours the minority spin.", "The magnetic order is undecided, since the lowest states are too close to rank with confidence. One of them has opposed spins and no net moment, and the values are for another.", "This is the lowest state found from eight collinear starts. The list's distances and energies, per Co, are from rougher runs with fewer k-points, on the structure relaxed from parallel spins. With the two compared states relaxed and with the full k-points, the best other state lies 3.8 meV per Co higher. The list leaves out further states, from +16.8 up."]}}